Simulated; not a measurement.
{"formula": "Sc4NiPdCu2", "space_group": "R-3m", "property": "relaxed structure and formation energy", "method": {"name": "r²SCAN", "program": "dft", "known_error": "On alloys and other crystals with few anions or none in our tests, it missed measured formation enthalpies by 0.05 eV per atom and volumes by 1.5% on average. Its competing phases and elements may have used any of our builds. Put on one zero, their energies agreed within 0.13 meV per atom in nine of ten, but about one magnetic run in fifty ended in another state."}, "notes": ["A learned potential took the relaxation's first steps, and DFT finished it. No distortion of lower symmetry was looked for, except any that an order of spins or orbitals brings, so the crystal may be unstable against one.", "The hull is built from a list of measured and predicted phases of these elements, in the same method. Most of those were relaxed by a learned potential and then loosely by DFT, which in a few left the potential's cell as it was.", "In our tests the cohesive energies of 22 transition metals missed by 0.4 eV per atom on average, and a compound carries its elements' errors in proportion.", "The states at the Fermi level are averaged over about 0.1 eV.", "A label such as Sc1 counts that element's sites, in the structure's order.", "Our list of phases has no other structure of this formula, so none was compared."], "structure": {"cell": {"a": 4.566, "c": 22.356}, "sites": [["Sc", "6c", 0, 0, 0.122], ["Sc", "6c", 0, 0, 0.3723], ["Ni", "3a", 0, 0, 0], ["Pd", "3b", 0, 0, 0.5], ["Cu", "6c", 0, 0, 0.2496]], "relaxed_in": "r²SCAN", "before_relaxation": {"source": "a calculated one from the Alexandria database", "space_group": "R-3m", "cell": {"a": 4.598, "c": 22.536}, "sites": [["Sc", "6c", 0, 0, 0.122], ["Sc", "6c", 0, 0, 0.3722], ["Ni", "3a", 0, 0, 0], ["Pd", "3b", 0, 0, 0.5], ["Cu", "6c", 0, 0, 0.2494]]}}, "values": {"formation_energy_eV_per_atom": -0.475, "energy_above_hull_meV_per_atom": 4, "cohesive_energy_eV_per_atom": 4.56, "band_gap_eV": 0.0, "states_at_fermi_level_per_eV_per_atom": 0.72, "unenhanced_sommerfeld_coefficient_mJ_per_K2_per_mol_of_atoms": 1.7, "density_g_per_cm3": 5.82, "volume_Å3_per_atom": 16.82, "magnetic_order": "none", "dimensions_of_bonding": 3, "is_polar": false, "nearest_neighbours_Å": {"Sc–Ni": 2.73, "Sc–Cu": 2.74, "Sc–Pd": 2.82}, "neighbours": {"Sc1": "1 Ni at 2.73 Å, 4 Cu (3 at 2.77 and 1 at 2.85 Å), 3 Pd at 2.82 Å and 6 Sc (3 at 3.23 and 3 at 3.31 Å)", "Sc2": "4 Cu (1 at 2.74 and 3 at 2.82 Å), 3 Ni at 2.78 Å, 1 Pd at 2.86 Å and 6 Sc (3 at 3.16 and 3 at 3.23 Å)", "Ni": "8 Sc (2 at 2.73 and 6 at 2.78 Å) and 6 Cu at 3.23 Å", "Pd": "8 Sc (6 at 2.82 and 2 at 2.86 Å) and 6 Cu at 3.22 Å", "Cu": "8 Sc at 2.74 to 2.85 Å, 3 Pd at 3.22 Å and 3 Ni at 3.23 Å"}, "lowest_mixture_of_other_formulas": [{"formula": "Sc3Ni2Cu", "space_group": "P4/mmm", "share_of_atoms": 0.375, "formation_energy_eV_per_atom": -0.402, "structure_is_from": "Alexandria"}, {"formula": "Sc6PdCu5", "space_group": "Cmmm", "share_of_atoms": 0.375, "formation_energy_eV_per_atom": -0.378, "structure_is_from": "Alexandria"}, {"formula": "Sc4Pd3Cu", "space_group": "P4/mmm", "share_of_atoms": 0.25, "formation_energy_eV_per_atom": -0.749, "structure_is_from": "Alexandria"}], "energy_above_that_mixture_meV_per_atom": 4}, "notes_on_the_results": {"notes": ["The formation energy is relative to hcp Sc (ferromagnetic in r²SCAN, unlike the real metal; the moments lower that metal by about 40 meV per Sc atom), ferromagnetic fcc Ni, fcc Pd (ferromagnetic in r²SCAN, unlike the real metal; the moments lower that metal by about 10 meV per Pd atom) and fcc Cu.", "No lower state came from starting with parallel or opposed spins. The first, coarse run had moments, which died in the relaxation."]}, "run_times": {"relaxation_and_ground_state": ["The learned potential PET-OMat, first guess at the structure, which DFT may not use (8 atoms): 7 s on 4 vCPUs (Intel Xeon).", "r²SCAN single point, 7 runs: from 9 s (8 atoms, 256 k-points, light settings) to 32 s (16 atoms, 128 k-points, spin-polarised, light settings) on 4 vCPUs (AMD EPYC), summing to 2.0 min.", "r²SCAN single point, 2 runs (16 atoms, 128 k-points, spin-polarised, light settings): 15 to 16 s each on 16 vCPUs (AMD EPYC).", "r²SCAN relaxation, 2 runs (8 atoms, 256 k-points, spin-polarised, 4 steps): 11 to 12 s each on 16 vCPUs (AMD EPYC).", "r²SCAN single point with band energies (8 atoms, 392 k-points, bands at 180 k-points): 10 s on 16 vCPUs (AMD EPYC).", "Together these used 26 vCPU-minutes."]}}